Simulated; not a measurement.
{"formula": "MgMnSnF6", "space_group": "P312", "property": "magnetocrystalline anisotropy and orbital moments", "method": {"name": "r²SCAN with spin–orbit coupling, in the projected form, by second variation", "program": "dft", "known_error": "On insulators with first-row d³ or high-spin d⁵ ions in our tests, it missed the measured anisotropy by up to 0.35 meV per magnetic atom. On eight of those in the DFT code, second variation missed by up to 0.13 meV, which was half of that crystal's measured value, and gave the wrong sign for one with a tiny anisotropy. r²SCAN has no unique form for spins that can tilt. On 60 random magnets with small cells, in the DFT code but with older PAW data and coarser k-meshes, the spin–orbit part in its multicollinear form, which we trust less, differed from the projected form's by a median of 21%, and had the other sign for 6. In the projected form, second variation came within 10% of self-consistent runs for 56 of the 58 of those that had both."}, "notes": ["These values belong to the calculated collinear order, which may well not be the real one, and another order would have others.", "The anisotropy is for 0 K, and includes the dipolar energy. We haven't tested the orbital moments against measurements.", "The remaining notes are on the crystal's structure and ground state.", "In our tests on five chlorides and bromides, the gap in r²SCAN with a U was up to 1.5 eV too narrow. We have tested no fluoride, whose gap may be several eV too narrow.", "r²SCAN+U can choose the wrong magnetic order, or give one to a crystal that really has none."], "caution": "Some of these results are doubtful; see the notes after them.", "values": {"anisotropy_constant_MJ_per_m3": -0.0063, "anisotropy_energy_meV_per_magnetic_atom": -0.0051, "easy_plane_at_right_angles_to": "c", "direction_is_clear_of_the_known_error": false, "spin_magnetisation_T": 0.45, "orbital_moments_μB": {"spins along c": {"Mn": 0.002}, "spins along [1 −1 0]": {"Mn": 0.002}}}, "structure": {"cell": {"a": 5.43, "c": 5.032}, "sites": [["Mg", "1a", 0, 0, 0], ["Mn", "1c", "1/3", "2/3", 0], ["Sn", "1f", "2/3", "1/3", 0.5], ["F", "6l", 0.0189, 0.3161, 0.7831]], "relaxed_in": "r²SCAN+U (U = 1.7 eV on Mn)", "starting_structure": "a calculated one from the Alexandria database"}, "ground_state": {"method": "r²SCAN+U", "program": "dft", "energy_above_hull_meV_per_atom": 69, "magnetic_order": "ferromagnetic", "kind_of_order_is_decided_in_this_method": false}, "notes_on_the_results": {"notes": ["Spin–orbit coupling is added to the collinear state by second variation. In r²SCAN the spin moments within atomic spheres are Mn 4.25, F 0.03 μB. This calculation leaves out the U, so its moments and gap differ from the ground state's. Without spin–orbit coupling, and on a rough k-mesh, the gap is about 3.3 eV.", "The spins come out lying in the plane at right angles to c. Along c they cost 0.0051 meV per magnetic atom more, so K = −0.0063 MJ/m³, to within about 0.0029 from the k-points and their smearing. K is less than semilocal functionals usually miss by in an insulator, so which direction is easier isn't settled.", "In meV per magnetic atom, the energy along [1 −1 0] less that along c is made of −0.0017 from spin–orbit coupling in second variation and −0.0034 from the dipolar fields between the atoms (without a sample's shape). Half the change in each element's spin–orbit energy is Mg +0.0000, Mn −0.0046, Sn −0.0021, F +0.0045. That splits what two elements cause together equally between them, and would add up to the first part if second order were exact.", "Orbital moments are means over a site's atoms, projected on orthogonalised (Löwdin) atomic orbitals, in second variation, and positive where parallel to the atom's spin.", "The anisotropy field 2|K|/M would be 0.0350 T, but no field, magnetic hardness or energy product is given as a value, since K's sign isn't settled.", "The elements' parts nearly cancel, so second variation may be far off a self-consistent result.", "The dipolar part is summed over the spin density of the run without spin–orbit coupling. It leaves out each atom's field on itself, taking an atom to be all the points that lie nearest to it. With touching spheres as the atoms, it would be +0.0048 meV per magnetic atom, in place of −0.0034.", "In its projected form, r²SCAN sees the spin density only along the direction that is being tested, so a tilt of the spins away from that direction has no exchange field.", "The finest k-mesh has 648 points, with a smearing of 0.05 eV. The directions are compared by their free energies at that smearing. The PAW data and the cutoff, of 627 eV, are the defaults of the DFT code.", "The remaining notes are on the crystal's structure and ground state.", "The magnetic order is undecided, since the lowest states are too close to rank with confidence.", "The gap depends on the order: in r²SCAN+U and on the same k-points, another state, with opposed spins and no net moment, has a gap that is 0.28 eV wider."]}, "run_times": {"this_property": ["r²SCAN single point (9 atoms, 81 k-points, spin-polarised): 25 s on 4 vCPUs (Intel Xeon).", "NumPy and SciPy, dipolar sum over the spin density: 14 s on 4 vCPUs (Intel Xeon).", "r²SCAN single point with force-theorem magnetic anisotropy, continued from the converged state (9 atoms, 81 k-points, 648-point k-mesh for the non-self-consistent bands, spin-polarised): 2.8 min on 4 vCPUs (Intel Xeon).", "Together these used 14 vCPU-minutes."]}}